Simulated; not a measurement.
{"formula": "VCr2Ir5", "space_group": "Immm", "property": "relaxed structure and formation energy", "method": {"name": "r²SCAN", "program": "dft", "known_error": "On magnetic metals in our tests, it missed measured formation enthalpies by 0.08 eV per atom and volumes by 2% on average. Its competing phases and elements may have used any of our builds. Put on one zero, their energies agreed within 0.13 meV per atom in nine of ten, but about one magnetic run in fifty ended in another state."}, "notes": ["A learned potential took the relaxation's first steps, and DFT finished it. No distortion of lower symmetry was looked for, except any that an order of spins or orbitals brings, so the crystal may be unstable against one.", "The values with spin–orbit coupling rest on a further run, with no atom moved and the spins started along c. All the others leave it out.", "The hull is built from a list of measured and predicted phases of these elements, in the same method. Most of those were relaxed by a learned potential and then loosely by DFT, which in a few left the potential's cell as it was.", "In our tests the cohesive energies of 22 transition metals missed by 0.4 eV per atom on average, and a compound carries its elements' errors in proportion.", "The states at the Fermi level are averaged over about 0.1 eV.", "A label such as Cr1 counts that element's sites, in the structure's order.", "The formation energy is relative to bcc V, antiferromagnetic bcc Cr and fcc Ir.", "Our list of phases has no other structure of this formula, so none was compared.", "r²SCAN puts the magnetic metals Cr, Fe and Co too low in energy beside many of their compounds, so one that has been made can seem unstable, most of all where that element is among its competing phases. In our tests, the formation energies of CoSb, Co₂P, Zr₂Co, HfCo₂, FeGe, FeSi and Cr₃Si lay about 0.1 to 0.2 eV per atom above measured ones, but those of Pt's alloys with Cr or Fe (CrPt₃, FePt, FePt₃ and Fe₃Pt) lay about as far below.", "r²SCAN can give a metal moments that are too large, or that the real one lacks, and can choose the wrong order."], "structure": {"cell": {"a": 5.41, "b": 5.426, "c": 7.484}, "sites": [["V", "2a", 0, 0, 0], ["Cr", "2c", 0.5, 0.5, 0], ["Cr", "2d", 0.5, 0, 0.5], ["Ir", "2b", 0, 0.5, 0.5], ["Ir", "8k", 0.25, 0.25, 0.25]], "relaxed_in": "r²SCAN", "before_relaxation": {"source": "a calculated one from the Alexandria database", "space_group": "Immm", "cell": {"a": 5.413, "b": 5.418, "c": 7.522}, "sites": [["V", "2a", 0, 0, 0], ["Cr", "2c", 0.5, 0.5, 0], ["Cr", "2d", 0.5, 0, 0.5], ["Ir", "2b", 0, 0.5, 0.5], ["Ir", "8k", 0.25, 0.25, 0.25]]}}, "values": {"formation_energy_eV_per_atom": -0.37, "energy_above_hull_meV_per_atom": 32, "cohesive_energy_eV_per_atom": 6.28, "band_gap_eV": 0.0, "states_at_fermi_level_per_eV_per_atom": 0.69, "unenhanced_sommerfeld_coefficient_mJ_per_K2_per_mol_of_atoms": 1.63, "density_g_per_cm3": 16.87, "volume_Å3_per_atom": 13.73, "magnetic_order": "ferrimagnetic", "kind_of_order_is_decided_in_this_method": true, "net_moment_μB_per_formula_unit": 0.75, "formation_energy_with_spin_orbit_eV_per_atom": -0.371, "band_gap_with_spin_orbit_eV": 0.0, "states_at_fermi_level_with_spin_orbit_per_eV_per_atom": 0.72, "dimensions_of_bonding": 3, "is_polar": false, "nearest_neighbours_Å": {"Cr–Ir": 2.68, "Ir–Ir": 2.68, "V–Ir": 2.68}, "neighbours": {"V": "10 Ir (8 at 2.68 and 2 at 2.71 Å) and 2 Cr at 2.71 Å [cuboctahedron]", "Cr1": "10 Ir (8 at 2.68 and 2 at 2.71 Å) and 2 Cr at 2.71 Å [cuboctahedron]", "Cr2": "8 Ir at 2.68 Å, 2 Cr at 2.71 Å and 2 V at 2.71 Å [cuboctahedron]", "Ir1": "8 Ir at 2.68 Å, 2 V at 2.71 Å and 2 Cr at 2.71 Å [cuboctahedron]", "Ir2": "2 V at 2.68 Å, 4 Cr at 2.68 Å and 6 Ir (2 at 2.68 and 4 at 2.71 Å) [cuboctahedron]"}, "lowest_mixture_of_other_formulas": [{"formula": "CrIr", "space_group": "Pmma", "share_of_atoms": 0.5, "formation_energy_eV_per_atom": -0.249, "structure_is_by_analogy": true}, {"formula": "VIr3", "space_group": "P6_3/mmc", "share_of_atoms": 0.5, "formation_energy_eV_per_atom": -0.554, "structure_is_from": "the Materials Project"}], "energy_above_that_mixture_meV_per_atom": 32}, "notes_on_the_results": {"notes": ["The VIr₃ in the mixture lies 19 meV per atom below a measured form, which is in space group Pm-3m (COD 1538096)."]}, "run_times": {"relaxation_and_ground_state": ["The learned potential PET-OMat, first guess at the structure, which DFT may not use (8 atoms): 11 s on 4 vCPUs (AMD EPYC).", "r²SCAN single point, 2 runs (8 atoms, spin-polarised): 61 s (72 k-points) and 8.1 min (432 k-points, light settings) on 4 vCPUs (Intel Xeon).", "r²SCAN relaxation, 5 runs (spin-polarised): from 22 s (8 atoms, 7×7×7 k-mesh, 5 steps) to 73 s (16 atoms, 196 k-points, 5 steps) on 16 vCPUs (Intel Xeon), summing to 3.1 min.", "r²SCAN single point, 4 runs (8 atoms, light settings): from 8 s (432 k-points) to 52 s (8×8×8 k-mesh, spin-polarised) on 4 vCPUs (Intel Xeon), summing to 92 s.", "r²SCAN single point, 9 runs (spin-polarised): from 9 s to 66 s (both of those: 16 atoms, 216 k-points, light settings) on 16 vCPUs, summing to 5.5 min.", "r²SCAN single point with band energies (8 atoms, 9×9×9 k-mesh, bands at 280 k-points, spin-polarised): 42 s on 16 vCPUs (Intel Xeon).", "r²SCAN single point with density of states (8 atoms, 6×6×6 k-mesh, 12×12×12 k-mesh for the density of states, spin-polarised): 23 s on 16 vCPUs (Intel Xeon).", "r²SCAN+SOC single point with density of states (8 atoms, 6×6×6 k-mesh, 12×12×12 k-mesh for the density of states): 56 s on 16 vCPUs (Intel Xeon).", "Together these used 3.5 vCPU-hours."]}}